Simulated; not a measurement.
{"formula": "Zn5TeSe4", "space_group": "I-4m2", "property": "surface energy and band edges", "of": {"face": "(0 0 1)", "termination": "half a plane of Zn, with Se at 1.39 Å, Zn at 2.77 Å, Se at 4.16 Å, Zn at 5.56 Å and Te at 7.17 Å beneath it as cut"}, "method": {"name": "r²SCAN on a slab, with HSE06 for the band edges that are marked so", "program": "dft", "known_error": "In our tests on ten faces, ionisation energies were on average 0.4 eV off in HSE06 and 0.8 in r²SCAN, and up to 1.1 and 1.7 too low (MgO), and seven faces' affinities 0.3 and 0.4 eV off on average, and up to 0.9 and 1.2; the surface energy is untested."}, "notes": ["The cut leaves half of one plane on each side, and a face that ends in a whole plane can have very different values.", "The cut breaks 12.0 Zn–Se (2.47 Å) bonds per nm², for the two new faces together.", "The slab is bare and stoichiometric. A learned potential (PET-OMat) chose its cut and starting positions, from which r²SCAN relaxed it, with its middle held. A reconstruction may have been missed.", "The remaining notes are on the crystal's structure and ground state.", "The gap in r²SCAN is typically 20 to 30% too narrow, by our tests.", "With spin–orbit coupling a gap in r²SCAN is usually too narrow, so it needn't be nearer the real one than the gap without."], "caution": "Some of these results are doubtful; see the notes after them.", "values": {"surface_energy_J_per_m2": 0.57, "ionisation_energy_eV": 5.38, "electron_affinity_eV": 3.8, "ionisation_energy_hse06_eV": 5.65, "electron_affinity_hse06_eV": 3.58, "gap_at_face_eV": 1.58, "tensile_surface_stress_averaged_over_directions_N_per_m": -0.2, "outer_atoms_move_out_from_slab_middle_A": {"Zn": -1.19}}, "structure": {"cell": {"a": 4.078, "c": 28.681}, "sites": [["Zn", "2a", 0, 0, 0], ["Zn", "4e", 0, 0, 0.1937], ["Zn", "4e", 0, 0, 0.4033], ["Te", "2c", 0, 0.5, 0.25], ["Se", "4f", 0, 0.5, 0.0483], ["Se", "4f", 0, 0.5, 0.6451]], "relaxed_in": "r²SCAN", "starting_structure": "a calculated one from the Materials Project", "slab": {"atoms": 40, "thickness_A": 28.7, "surface_cell": {"a": 5.77, "b": 5.77, "gamma": 90.0}}}, "ground_state": {"method": "r²SCAN", "program": "dft", "energy_above_hull_meV_per_atom": 15, "magnetic_order": "none"}, "notes_on_the_results": {"notes": ["Relaxing moves Zn atoms by up to 1.2 Å, so the values are of a face that has rearranged, and may no longer end as it was cut.", "The values leave out spin–orbit coupling, which takes the crystal's gap from 1.58 to 1.37 eV, and can move both band edges.", "Another cut of this face gives 0.54 J/m², as the mean of its two sides.", "Another cut of this face gives 0.57 J/m², as the mean of its two sides."]}, "run_times": {"this_property": ["The learned potential PET-OMat, first guess at the structure, which DFT may not use (10 atoms): 7 s on 4 vCPUs (Intel Xeon).", "The learned potential PET-OMat, screening and relaxations of candidate slabs, 4 runs (at most 128 atoms): from 22 s (1 face) to 3.3 min (14 faces) on 16 vCPUs, summing to 5.3 min.", "r²SCAN relaxation in a fixed cell, 10 runs (cell with vacuum): from 9 s (20 atoms, 9 k-points, 3 steps) to 91 s (90 atoms, 3 k-points, 5 steps) on 16 vCPUs (AMD EPYC), summing to 6.1 min.", "r²SCAN single point, 17 runs: from 21 s (40 atoms, 16 k-points, cell with vacuum) to 4.0 min (50 atoms, 56 k-points, cell with vacuum) on 16 vCPUs (AMD EPYC), summing to 20 min.", "r²SCAN single point, 11 runs: from 12 s (10 atoms, 48 k-points) to 85 s (50 atoms, 3 k-points, cell with vacuum) on 4 vCPUs (AMD EPYC), summing to 5.8 min.", "r²SCAN single point with band energies, 5 runs (cell with vacuum): from 53 s (40 atoms, 16 k-points, bands at 28 k-points) to 3.5 min (90 atoms, 4 k-points, bands at 13 k-points) on 16 vCPUs (AMD EPYC), summing to 9.7 min.", "r²SCAN single point with band energies, 2 runs (10 atoms, bands at 1 k-point): 8 s (25 k-points) and 10 s (49 k-points) on 4 vCPUs (AMD EPYC).", "HSE06 single point (10 atoms, 49 k-points): 18 s on 16 vCPUs (AMD EPYC).", "HSE06 single point (60 atoms, 3 k-points, cell with vacuum): 87 min on 32 vCPUs (AMD EPYC).", "HSE06 single point, 4 runs (cell with vacuum): from 4.1 min (20 atoms, 9 k-points) to 35 min (50 atoms, 3 k-points) on 16 vCPUs (AMD EPYC), summing to 50 min.", "Together these used 71 vCPU-hours.", "These runs were for 7 cuts of its faces together."]}}